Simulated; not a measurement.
{"formula": "SrBiMnFeO6", "space_group": "R3", "property": "lattice thermal conductivity", "of": {"temperature_K": 300}, "method": {"name": "the phonons' Boltzmann equation with three-phonon, four-phonon and isotope scattering but none by spins, and wave-like tunnelling between branches, on forces from r²SCAN+U", "program": "The DFT code, phono3py 4.13 and FourPhonon 1.3, with our own scripts for the force constants", "known_error": "In our test of r²SCAN near 300 K on 7 crystals with such strongly damped phonons, it was typically a factor of 1.4 from the measured value, and mostly too low. None of those was a metal or a magnet, or held hydrogen."}, "notes": ["The crystal is taken as perfectly ordered, and any mixing of its elements on one kind of site, as in a solid solution, would usually lower the conductivity, and greatly if their masses differ widely.", "The conductivity is a mean over directions, for the perfect lattice as it is at 0 K, whether or not that survives to this temperature.", "The force constants were fitted to the forces in 142 randomly displaced supercells, with Born charges found by perturbation theory with PBEsol+U, on the crystal as relaxed in that, with a U of 3.5 eV on Fe and 3.9 eV on Mn.", "The forces are those of the ferromagnetic state that was calculated, at 0 K. Heat that the spins carry is left out, and so is their scattering of phonons. That scattering would lower the lattice's part, above all where the spins are disordered. In our test at 300 K, MnF₂, MnO and MnTe, and NiO and Fe₂O₃ with a U, came out at 0.7 to 1.4 times their measured conductivities, but Cr₂O₃ at 3.4 times.", "The strongest bonds set the cubic forces' share, which says little of a loosely held atom.", "The carriers' medians are weighted by the heat that each mode carries, and that of the free path needn't be the product of the other two. These medians follow whichever modes still carry the heat, so more scattering can raise them.", "Branches are counted from the lowest at each wavevector.", "The phonons' mesh has 1,215 wavevectors, and a listed mode's share of the heat is that of all its equivalent wavevectors together. The modes nearest Γ also stand for the longer waves that the mesh misses, so their shares, and those of the lowest frequencies, depend on the mesh.", "Tunnelling between branches is in the conductivity, and is left out of the shares of the heat and of the medians.", "An element's sites are numbered in the order in which the structure lists them.", "The heat capacity and the diffusivity too are the vibrations' alone.", "Wavevectors q are in the reciprocal axes of the conventional cell.", "The vibrations are calculated without spin–orbit coupling, which can shift them with such heavy atoms.", "The remaining notes are on the crystal's structure and ground state.", "In our tests on oxides, the gap in r²SCAN with a U missed measured ones by 0.5 eV on average, and was about as often too wide as too narrow.", "r²SCAN+U can choose the wrong magnetic order, or give one to a crystal that really has none."], "caution": "Some of these results are doubtful; see the notes after them.", "values": {"conductivity_W_per_m_K": 2.8, "conductivity_by_axis_W_per_m_K": {"a": 2.7, "b": 2.7, "c": 2.8}, "isotopically_pure_conductivity_W_per_m_K": 2.8, "conductivity_in_100_nm_grains_W_per_m_K": 2.0, "conductivity_by_axis_within_one_100_nm_grain_W_per_m_K": {"a": 2.0, "b": 2.0, "c": 1.9}, "frequency_below_which_heat_is_carried_in_100_nm_grains_cm-1": {"50%": 59, "90%": 269}, "percent_of_heat_by_the_lowest_three_branches_in_100_nm_grains": 68, "lattice_thermal_diffusivity_mm2_per_s": 0.96, "isochoric_heat_capacity_MJ_per_m3_K": 2.86, "heat_carriers": {"median_free_path_nm": 49, "median_speed_km_per_s": 3.1, "median_lifetime_ps": 12, "percent_of_heat_capacity_that_carries_half_the_heat": 0.21}, "frequency_below_which_heat_is_carried_cm-1": {"50%": 47, "90%": 227}, "percent_of_heat_by_frequency_cm-1": {"0 to 50": 53, "50 to 100": 26, "100 to 150": 3, "150 to 200": 4, "200 to 250": 5, "250 to 300": 2, "300 to 350": 1, "over 350": 4}, "percent_of_heat_by_branch": {"1": 18, "2": 28, "3": 34, "4": 2, "5": 1, "6": 1, "7 to 30": 17}, "modes_that_carry_the_most_heat": [{"branch": 3, "at": "q = (0, 0, 1/5)", "equivalent_wavevectors": 2, "frequency_cm-1": 31, "speed_km_per_s": 6.0, "lifetime_ps": 76, "percent_of_heat": 8.8}, {"branch": 3, "at": "q = (1/9, 0, 0)", "equivalent_wavevectors": 6, "frequency_cm-1": 47, "speed_km_per_s": 5.6, "lifetime_ps": 17, "percent_of_heat": 8.4}, {"branch": 1, "at": "q = (1/9, 0, 0)", "equivalent_wavevectors": 6, "frequency_cm-1": 23, "speed_km_per_s": 3.0, "lifetime_ps": 35, "percent_of_heat": 5.2}, {"branch": 2, "at": "q = (0, 1/9, 1/5)", "equivalent_wavevectors": 6, "frequency_cm-1": 33, "speed_km_per_s": 3.2, "lifetime_ps": 38, "percent_of_heat": 5.0}, {"branch": 2, "at": "q = (1/9, 0, 0)", "equivalent_wavevectors": 6, "frequency_cm-1": 27, "speed_km_per_s": 3.3, "lifetime_ps": 28, "percent_of_heat": 4.8}, {"branch": 3, "at": "q = (1/9, 0, 1/5)", "equivalent_wavevectors": 6, "frequency_cm-1": 56, "speed_km_per_s": 5.2, "lifetime_ps": 12, "percent_of_heat": 4.2}, {"branch": 3, "at": "q = (0, 1/9, 1/5)", "equivalent_wavevectors": 6, "frequency_cm-1": 53, "speed_km_per_s": 5.2, "lifetime_ps": 11, "percent_of_heat": 3.6}, {"branch": 2, "at": "q = (1/9, 0, 1/5)", "equivalent_wavevectors": 6, "frequency_cm-1": 32, "speed_km_per_s": 3.1, "lifetime_ps": 26, "percent_of_heat": 3.3}], "heat_capacity_weighted_anharmonic_linewidth_percent_of_frequency": 4.3, "cubic_forces_at_classical_thermal_displacements_percent_of_harmonic": 15, "four_phonon_percent_of_heat_carrying_phonons_scattering": 13, "tunnelling_percent_of_conductivity": 19}, "structure": {"cell": {"a": 5.507, "c": 13.349}, "sites": [["Sr", "3a", 0, 0, 0], ["Bi", "3a", 0, 0, 0.4788], ["Mn", "3a", 0, 0, 0.2518], ["Fe", "3a", 0, 0, 0.7533], ["O", "9b", 0.0214, 0.554, 1.0109], ["O", "9b", 0.1139, 0.3425, 0.8399]], "relaxed_in": "r²SCAN+U (U = 1.7 eV on Mn and 2.5 eV on Fe)", "starting_structure": "a calculated one from the Materials Project"}, "ground_state": {"method": "r²SCAN+U", "program": "dft", "energy_above_hull_meV_per_atom": 8, "magnetic_order": "ferromagnetic"}, "notes_on_the_results": {"notes": ["The conductivity would be 13% higher without four-phonon scattering, and unchanged in the relaxation-time approximation.", "Our own correction for the longest sound waves, which phono3py's mesh samples poorly, gives 15% of the conductivity.", "The grains' walls are taken to scatter every phonon. The conductivity in grains includes 0.51 W/(m K) of tunnelling, which was calculated again with the walls' scattering added to the modes' widths. The values by axis within one grain include tunnelling.", "Tunnelling isn't calculated again for the mean values without four-phonon scattering and with one isotope of each element, but is held at 0.51 W/(m K).", "By the fitted force constants, the lowest optical mode at Γ is 92 cm⁻¹, moving the atoms mostly perpendicular to c, with 54% of its kinetic energy on Bi, 25% on O (16% on O2) and 10% on Mn; and the lowest mode of the waves that double the cell, at q = (0, 1/2, 1), is 63 cm⁻¹, moving the atoms mostly perpendicular to c, with 90% of its kinetic energy on Bi. A mode can be low because its atoms are heavy, so these shares needn't show which atom is held most loosely.", "At 300 K its phonons are strongly damped. Heat then also shifts their frequencies, which is left out, and can change the value by a third or more.", "A separate calculation of its harmonic spectrum, by frozen waves, found no imaginary mode at its own wavevectors."]}, "run_times": {"this_property": ["Drawing of randomly displaced supercells: 2 s on 4 vCPUs (AMD EPYC).", "r²SCAN+U single point, 146 runs (spin-polarised): from 10 s (30 atoms, 18 k-points) to 36 s (50 atoms, 25 k-points) on 16 vCPUs, summing to 43 min.", "PBEsol+U single point, 2 runs (10 atoms, spin-polarised): 10 s (80 k-points) and 12 s (7×7×7 k-mesh) on 4 vCPUs.", "PBEsol+U relaxation (10 atoms, 80 k-points, spin-polarised, 7 steps): 18 s on 4 vCPUs (Intel Xeon 6975P-C).", "PBEsol+U single point with band energies, 3 runs (10 atoms, 7×7×7 k-mesh, spin-polarised): from 22 s (bands at 33 k-points) to 51 s (bands at 15 k-points) on 4 vCPUs, summing to 1.9 min.", "PBEsol+U DFPT permittivity and Born charges with their ground state (10 atoms, 6×6×6 k-mesh, further k-points of its own for the field's response, spin-polarised): 33 s on 16 vCPUs (AMD EPYC).", "phono3py and FourPhonon, phonon Boltzmann transport with three-phonon scattering and randomly sampled four-phonon processes, after a fit of force constants to given forces (10 atoms, 1,215 three-phonon q-points): 6.0 min on 16 vCPUs (Intel Xeon).", "Together these used 13 vCPU-hours."]}}